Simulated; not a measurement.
{"material": "amorphous Si₆₆Ba₁₈Al₁₆ oxynitride with 59% N", "nominal_atomic_percent": {"Al": 6.83, "Ba": 7.68, "N": 33.83, "O": 23.51, "Si": 28.16}, "how_its_cells_were_made": "The learned potential PET-MAD-S 1.6 cooled 6 melts of about 102 atoms (starting temperature 3900 to 4300 K) at 85 to 95 K/ps, with its pressure corrected to DFT's, to 45% of their starting temperature, and then to 300 K in a few ps. VASP, in r²SCAN+rVV10 without spin, then relaxed each glass's atoms and volume at 0 K. Springs kept the hot anions from pairing. So fast a quench leaves more disorder than a real glass has, and the composition may really crystallise or unmix.", "cell": "Number 5 of 6. One cell's values scatter about the glass's.", "atoms_in_the_cell": {"Al": 7, "Ba": 8, "N": 35, "O": 24, "Si": 29}, "structure": {"method": "A learned potential's quench, last relaxed in r²SCAN+rVV10 by our DFT code.", "cubic_cell_side_angstrom": 11.289, "positions_angstrom": {"Al": [[4.6, 6.13, 0.31], [3.42, 5.02, 2.99], [0.86, 6.3, 4.51], [9.48, 3.63, 8.85], [0.97, 9.94, 8.86], [11.1, 7.94, 1.12], [8.51, 5.48, 6.65]], "Ba": [[5.78, 10.39, 1.31], [8.7, 6.69, 10.2], [5.57, 8.28, 4.41], [0.36, 1.64, 10.04], [3.78, 9.72, 7.34], [1.83, 5.51, 9.0], [5.66, 4.92, 8.75], [6.3, 3.29, 2.11]], "N": [[10.17, 8.34, 2.71], [5.04, 11.17, 9.82], [7.32, 8.27, 1.99], [3.11, 10.05, 0.13], [1.41, 3.72, 0.05], [2.33, 0.16, 2.63], [4.94, 10.98, 3.77], [2.16, 11.26, 9.17], [10.43, 10.21, 9.21], [9.52, 0.52, 0.13], [10.84, 1.18, 2.51], [8.92, 9.38, 6.88], [1.72, 8.02, 1.01], [3.69, 1.78, 10.95], [4.94, 0.92, 6.32], [7.49, 2.41, 6.87], [3.96, 4.65, 10.71], [6.79, 1.8, 4.29], [6.33, 9.1, 8.1], [9.64, 2.52, 4.78], [0.15, 10.44, 4.25], [7.72, 10.59, 10.32], [8.02, 7.01, 5.43], [8.78, 1.99, 9.33], [10.55, 3.86, 2.06], [3.23, 9.08, 2.84], [0.53, 10.11, 7.03], [9.63, 8.86, 0.28], [9.74, 0.7, 6.99], [7.79, 4.47, 5.23], [7.13, 0.2, 7.94], [10.8, 6.09, 0.96], [8.45, 5.72, 2.62], [6.43, 5.99, 0.47], [6.65, 1.74, 11.25]], "O": [[6.28, 6.08, 3.36], [1.22, 7.95, 3.8], [9.68, 6.69, 7.34], [1.67, 5.87, 5.95], [3.68, 5.1, 7.37], [3.89, 5.05, 4.65], [3.57, 3.65, 1.92], [8.3, 4.8, 8.28], [1.91, 5.93, 3.06], [1.7, 8.43, 9.54], [3.9, 6.54, 1.99], [10.34, 4.26, 10.29], [2.57, 10.7, 5.25], [10.65, 5.67, 4.0], [10.68, 8.04, 5.38], [8.63, 2.03, 2.25], [0.71, 1.34, 5.77], [0.58, 10.21, 1.53], [5.51, 2.3, 8.75], [3.93, 7.49, 10.62], [8.6, 10.58, 2.31], [10.55, 3.16, 7.42], [3.86, 7.38, 6.01], [6.79, 10.39, 5.49]], "Si": [[9.41, 10.21, 10.58], [5.84, 0.54, 4.91], [8.07, 1.08, 10.61], [3.34, 5.85, 5.98], [10.19, 10.4, 7.49], [6.02, 1.56, 7.34], [8.83, 8.97, 1.89], [11.1, 8.79, 4.01], [0.99, 10.98, 5.65], [10.12, 5.49, 2.48], [7.3, 9.97, 6.97], [7.73, 5.81, 4.21], [2.48, 7.49, 2.51], [10.03, 2.58, 3.07], [2.26, 9.94, 1.61], [3.33, 0.1, 10.32], [7.09, 6.59, 1.89], [8.42, 1.35, 7.81], [9.3, 7.83, 6.22], [7.83, 2.74, 5.2], [10.55, 2.01, 6.18], [3.1, 3.48, 0.29], [3.33, 10.64, 3.76], [5.29, 1.6, 10.26], [6.45, 10.4, 9.18], [2.66, 8.44, 10.88], [11.23, 4.42, 0.5], [9.37, 0.64, 1.8], [0.65, 11.29, 2.82]]}}, "density": {"method": "The volume that VASP's r²SCAN+rVV10 gave after the learned potential's quench.", "known_error": "It was 4% from the measured density (root mean square) in 45 oxide glasses and dense films.", "g_per_cm3": 3.44}, "thermal_conductivity": {"method": "Calculated by the harmonic theory of Allen and Feldman, in r²SCAN+rVV10 without spin, by our plane-wave PAW DFT code. That relaxed the cell's atoms again at its volume, to 0.003 eV/Å, and found its force constants by perturbation theory, at 500 eV and Γ. They were interpolated to 4×4×4 wavevectors, with the long-ranged forces of the Born charges. A mode's diffusivity sums its couplings to the others by the heat flux, and we gave that sum's delta function a Gaussian's standard deviation of 1.5 meV, which is four spacings of the lower half of the modes. The modes have Bose–Einstein statistics, and the structure is frozen at every temperature. Anharmonicity, the long free paths of sound waves, any electrons' heat and a film's interfaces are left out.", "known_error": "It usually reads low, and it failed its check on films. For about 55 bulk oxide glasses at room temperature, it gave a median 0.8 of the measured value, and 0.65 to 1.1 for eight in ten. About a quarter of those were measured as diffusivities, which we multiplied by our own heat capacities. For 19 oxide and nitride films the median was 0.8 too, but that range was 0.5 to 1.6, and it predicted the changes between one laboratory's films no better than assuming none. In–Zn and In–Ga–Zn oxides read 0.45 to 0.75, and no oxide of Hf or Zr could be checked. Other temperatures are nearly unchecked, and the cold values can be much lower still, as Si₃N₄'s was at 100 K.", "at_300_k_w_per_m_k": 0.749, "along_x_y_and_z_at_300_k_w_per_m_k": [0.746, 0.744, 0.758], "by_temperature_w_per_m_k": {"100 K": 0.314, "150 K": 0.472, "200 K": 0.592, "250 K": 0.682, "300 K": 0.749, "400 K": 0.841, "500 K": 0.897, "600 K": 0.932}}, "dielectric_response": {"method": "Perturbation theory in r²SCAN+rVV10 by our DFT code, on a shifted 2×2×2 mesh, with the ions' part from the harmonic modes at Γ. One soft mode can dominate that part in a cell.", "known_error": "These weren't themselves checked against measurements. In 356 oxide cells both constants were a median 2% above those of a method in VASP, whose static constant erred by about 25% against measured oxides. That one was 1.6 to 1.8 times too high for five of nine films with much La or Zr, and only 0.4 to 0.6 of the four highest measured constants, those of Nb₂O₅, SrTa₂O₆, LaLuO₃ and a bismuth borate.", "electronic_dielectric_constant": 3.34, "static_dielectric_constant": 8.99, "mean_born_charges_e": {"Al": 2.67, "Ba": 2.65, "N": -2.31, "O": -1.94, "Si": 3.02}}, "run_times": ["r²SCAN+rVV10 relaxation, perturbation theory with a field and Allen–Feldman sums in our DFT code (103 atoms): 466 s on 16 vCPUs (AMD EPYC)."]}